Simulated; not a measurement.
{"formula": "ZnZrTe2", "space_group": "Amm2", "property": "band gap", "method": {"name": "HSE06, without phonons or spin–orbit coupling, but for the values that name the coupling", "program": "dft", "known_error": "In our tests HSE06 closed several narrow gaps, of up to 0.3 eV, and an optical one of 0.75 eV. A zero can also be false where the real crystal has a lower symmetry."}, "notes": ["The calculation keeps the crystal's symmetry, so it could miss a gap that needs orbitals or charges to order, or atoms to pair."], "structure": {"cell": {"a": 4.052, "b": 3.974, "c": 11.906}, "sites": [["Zn", "2a", 0, 0, 0], ["Zr", "2b", 0.5, 0, 0.1709], ["Te", "2a", 0, 0, 0.7656], ["Te", "2b", 0.5, 0, 0.4875]], "relaxed_in": "r²SCAN", "starting_structure": "a calculated one from the Alexandria database"}, "values": {"band_gap_eV": 0.0, "band_gap_with_spin_orbit_eV": 0.0}, "ground_state": {"method": "r²SCAN", "program": "dft", "energy_above_hull_meV_per_atom": 102, "band_gap_eV": 0.0, "band_gap_with_spin_orbit_eV": 0.0, "magnetic_order": "none"}, "notes_on_the_results": {"notes": ["The valence and conduction bands overlap, by at least 0.58 eV.", "When HSE06 is made self-consistent with spin–orbit coupling, any gap is still under 0.05 eV."]}, "run_times": {"this_property": ["HSE06 single point with band energies (4 atoms, 300 k-points, bands at 11 k-points): 23 s on 16 vCPUs (AMD EPYC).", "HSE06+SOC single point with band energies (4 atoms, 300 k-points, bands at 4 k-points): 2.0 min on 16 vCPUs (AMD EPYC).", "Together these used 38 vCPU-minutes."]}}